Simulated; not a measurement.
{"formula": "TbSe", "space_group": "Fm-3m", "property": "Bader charges", "method": {"name": "r²SCAN, with Bader's analysis of the density", "program": "our DFT code", "known_error": "In our tests on ten compounds of lanthanides with 4f in the core, our DFT code's charge on the lanthanide was 0.03 to 0.08 e higher than VASP's, and no other element's differed by more."}, "notes": ["A Bader charge is not an oxidation state: in a salt it's usually smaller, and in an alloy it also counts how the atoms share the space.", "Our own script averages the atoms' charges, and gives any maximum of the density on a bond between two like atoms of a non-metal or metalloid to those atoms.", "Electrons between the atoms, as in an electride, count as an atom's unless the density has a maximum there.", "The remaining notes are on the crystal's structure and ground state.", "Tb is calculated as trivalent, with its 4f electrons held in the core, so their moment and levels are left out. Its PAW file is pslibrary's, regenerated with an added f projector that was set by agreement with VASP."], "caution": "The crystal's structure or ground state is in some doubt; see the notes after the results.", "structure": {"cell": {"a": 5.765}, "sites": [["Tb", "4a", 0, 0, 0], ["Se", "4b", 0.5, 0.5, 0.5]], "relaxed_in": "r²SCAN", "starting_structure": "a measured one from the Crystallography Open Database"}, "values": {"mean_charges_e": {"Tb": 1.6, "Se": -1.6}, "mean_basin_volumes_Å3": {"Tb": 17.8, "Se": 30.1}}, "ground_state": {"method": "r²SCAN", "program": "our DFT code", "energy_above_hull_meV_per_atom": 0, "magnetic_order_without_4f_moments": "none"}, "notes_on_the_results": {"notes": ["The remaining notes are on the crystal's structure and ground state.", "Learned potentials relaxed some other structures of this formula and put them higher, and DFT didn't calculate them, so one may still be lower."]}, "run_times": {"this_property": ["Our DFT code, r²SCAN single point with Bader charges (2 atoms, 16×16×16 k-mesh): 5 s on 4 vCPUs (AMD EPYC)."]}}